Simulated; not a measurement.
{"formula": "LuGeO3Cl", "space_group": "C2/m", "property": "band gap", "method": {"name": "HSE06, without phonons or spin–orbit coupling, but for the values that name the coupling", "program": "dft", "known_error": "In our tests on crystals other than halides to which it gave 4 to 6 eV, HSE06 missed 14 measured band gaps by 0.4 eV on average, nearly always too narrow, and 28 edges of absorption by as much, either way."}, "notes": ["HSE06's band edges were sought on its k-mesh, at points where the ground state's bands lie at or near their edges, and where its own levels pointed to a narrower gap. So a place that symmetry doesn't fix is usually taken from those bands, and is only rough.", "Coordinates of k are in the reciprocal axes of the conventional cell."], "values": {"band_gap_eV": 5.84, "gap_type": "indirect, but nearly direct", "valence_top_at": "near k = (0.25, 0, −0.33)", "conduction_bottom_at": "Γ", "least_direct_gap_eV": 5.85, "least_direct_gap_at": "Γ", "band_gap_with_spin_orbit_eV": 5.8}, "structure": {"cell": {"a": 9.488, "b": 3.817, "c": 9.595, "beta": 106.21}, "sites": [["Lu", "4i", 0.2202, 0, 0.2052], ["Ge", "4i", 0.3776, 0, 0.5594], ["O", "4i", 0.1696, 0, 0.4435], ["O", "4i", 0.3469, 0, 0.7385], ["O", "4i", 0.4202, 0, 0.3789], ["Cl", "4i", 0.1136, 0, 0.9045]], "relaxed_in": "r²SCAN", "starting_structure": "a calculated one, made by putting other elements into a structure from the Materials Project or the Crystallography Open Database and relaxing it with the learned potential PET-OMat"}, "ground_state": {"method": "r²SCAN", "program": "dft", "energy_above_hull_meV_per_atom": 32, "band_gap_eV": 4.76, "magnetic_order": "none"}, "notes_on_the_results": {"notes": ["At their nearest, the two edges' k-points lie 0.24 Å⁻¹ apart.", "The gap with spin–orbit coupling is HSE06's, less the 0.04 eV that the coupling takes from the gap in r²SCAN on this structure."]}, "run_times": {"this_property": ["HSE06 single point with band energies (12 atoms, 36 k-points, bands at 6 k-points): 8 s on 16 vCPUs (AMD EPYC).", "r²SCAN+SOC single point with band energies (12 atoms, 48 k-points, with a search for the band edges over many further k-points): 14 s on 16 vCPUs (Intel Xeon).", "Together these used 5.9 vCPU-minutes.", "Of these, the runs added for a study of the band edges with spin–orbit coupling (methods run: r²SCAN+SOC) used 3.7 vCPU-minutes.", "A calculation may also rest on runs that weren't added for it."]}}